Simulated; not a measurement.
{"material": "amorphous Co₅₀Ta₅₀", "nominal_atomic_percent": {"Co": 50.0, "Ta": 50.0}, "how_its_cells_were_made": "The learned potential PET-OMat-S 1.0 cooled 4 melts of about 100 atoms (starting temperature 2200 to 2400 K) at 17 to 19 K/ps, with its pressure corrected to DFT's, to 45% of their starting temperature, and then to 300 K in a few ps. VASP, in r²SCAN at one k-point, with collinear spin from a ferromagnetic start, then relaxed each glass's atoms and volume at 0 K. So fast a quench leaves more disorder than a real glass has, and the composition may really crystallise or unmix.", "cell": "Number 4 of 4. One cell's values scatter about the glass's.", "atoms_in_the_cell": {"Co": 50, "Ta": 50}, "structure": {"method": "A learned potential's quench, relaxed in r²SCAN by VASP.", "cubic_cell_side_angstrom": 11.262, "positions_angstrom": {"Co": [[6.1, 0.03, 5.19], [4.72, 2.66, 2.17], [10.09, 1.02, 7.77], [2.35, 2.24, 5.66], [7.35, 5.67, 7.55], [4.88, 5.15, 7.1], [9.05, 7.01, 5.9], [4.78, 8.65, 5.85], [7.12, 6.74, 9.77], [9.93, 10.91, 10.16], [0.93, 7.96, 8.29], [5.76, 9.9, 9.96], [7.22, 9.54, 2.67], [1.75, 4.29, 9.54], [0.16, 7.82, 6.15], [3.93, 2.58, 9.21], [11.1, 6.35, 4.49], [2.91, 6.48, 8.65], [8.28, 4.82, 1.82], [6.67, 3.9, 6.01], [11.02, 1.72, 3.45], [0.38, 6.22, 9.82], [5.24, 9.7, 1.18], [4.23, 1.42, 4.22], [9.19, 1.91, 5.25], [3.92, 7.18, 3.92], [0.46, 3.01, 7.81], [8.13, 10.99, 8.64], [8.61, 10.72, 6.13], [8.89, 1.95, 9.88], [10.66, 8.48, 10.26], [5.55, 3.38, 11.02], [10.47, 4.25, 9.59], [6.02, 0.47, 2.51], [1.98, 0.47, 4.07], [8.92, 2.77, 2.98], [1.42, 9.71, 6.73], [2.69, 5.9, 0.2], [9.67, 3.51, 0.5], [6.21, 3.63, 8.33], [1.01, 1.68, 1.25], [6.6, 5.78, 0.66], [0.87, 10.39, 9.1], [1.72, 4.76, 5.1], [7.77, 8.38, 7.47], [6.51, 4.69, 3.31], [4.23, 0.25, 8.79], [7.19, 8.17, 0.64], [3.35, 9.97, 10.79], [2.42, 0.86, 10.43]], "Ta": [[5.79, 7.44, 2.57], [2.17, 2.92, 3.11], [9.45, 9.37, 1.33], [7.46, 11.02, 0.4], [6.61, 2.28, 4.18], [11.18, 0.11, 5.59], [7.61, 1.6, 6.96], [8.79, 4.76, 4.91], [4.82, 2.03, 6.76], [0.8, 10.43, 0.24], [7.22, 2.52, 1.26], [0.25, 10.58, 2.84], [0.65, 4.62, 0.52], [4.62, 9.93, 3.66], [8.25, 8.87, 9.88], [3.04, 0.31, 1.95], [9.19, 3.8, 7.56], [6.45, 1.44, 9.42], [9.47, 6.61, 8.53], [1.88, 7.98, 10.56], [9.42, 6.44, 0.2], [4.86, 0.81, 0.1], [2.94, 8.48, 1.77], [0.18, 7.62, 1.9], [1.99, 1.06, 7.92], [3.37, 10.94, 5.94], [10.17, 9.53, 7.73], [7.26, 8.95, 5.03], [5.48, 7.44, 7.98], [5.99, 10.38, 7.45], [2.97, 3.01, 0.22], [4.44, 5.1, 1.66], [0.35, 5.55, 7.16], [8.63, 6.94, 3.04], [9.89, 1.11, 1.08], [4.84, 7.7, 10.9], [2.04, 5.88, 3.01], [11.24, 3.19, 5.42], [4.24, 4.24, 4.64], [10.04, 8.91, 4.41], [7.81, 4.37, 10.08], [4.54, 5.08, 9.78], [6.24, 6.36, 5.28], [10.69, 4.52, 2.82], [1.81, 8.84, 4.39], [8.66, 0.14, 3.55], [3.28, 9.24, 8.37], [2.8, 4.0, 7.35], [0.2, 1.92, 10.05], [3.01, 6.82, 6.2]]}}, "density": {"method": "The volume that VASP's r²SCAN gave after the learned potential's quench.", "known_error": "Against 31 measured amorphous metals it was 3% high on average, and its root-mean-square error in a change was 9%.", "g_per_cm3": 13.9}}